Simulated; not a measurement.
{"series": "Ions by the loss of NH2 from hydrazines, in the gas", "what_changes": "the alkyl groups", "about": "These values are gathered from the members' own records, and the series may have further members that aren't given here. A pair of members is compared in the methods that have both. The methods disagree on it if two put it in opposite orders, each by more than any stated margin, and it's otherwise too close to tell if one is within that margin. Signs are counted likewise. A percentage is null where the mean size is within the margin. Agreement between methods doesn't show that they're right.", "quantities": [{"quantity": "the threshold at 0 K of dissociative ionisation, in eV", "methods_and_checks": ["A threshold is the least energy that an electron has to bring for the parts at rest, with no barrier or resonance calculated, and a negative one means that the step gives out energy. Single points in PySCF, in a triple-zeta basis with diffuse functions (quadruple zeta for CCSD(T)), on ωB97X-D3(BJ) structures, with a shared spin–orbit shift and, unless the value is vertical, zero-point energy. A member may never have been made. Each ion has the lowest form that any start reached. Other isomers weren't searched for, and may lie lower. The check that follows covers only the members that are marked as within it. On 16 measured thresholds of dissociative ionisation (of halomethanes, three hydrides and three carbonyls), ωB97M-V is off by a mean of 0.25 eV (2.1%), which passes the limit of 3% that was set beforehand, as do its trends."], "members": [{"member": "e⁻ + N2H4 → NH2⁺ + NH2 + 2 e⁻", "note": "It's within the check.", "ωB97M-V": 13.89, "PBE0-D3(BJ)": 13.8, "r²SCAN-D4": 13.52, "B2GP-PLYP-D3(BJ)": 13.71, "CCSD(T)": 13.81}, {"member": "e⁻ + MeNHNH2 → NHMe⁺ (rearranged) + NH2 + 2 e⁻", "note": "NHMe⁺ has 1 stretched or broken C–H bond (2.00 Å) and 1 new N–H contact at a bonding distance (1.02 Å). So this value isn't comparable with an intact ion's.", "ωB97M-V": 8.65, "PBE0-D3(BJ)": 8.72, "r²SCAN-D4": 8.56, "B2GP-PLYP-D3(BJ)": 8.54, "CCSD(T)": 8.61}, {"member": "e⁻ + Me2NNH2 → NMe2⁺ (rearranged) + NH2 + 2 e⁻", "note": "NMe2⁺ has 1 stretched or broken C–H bond (1.97 Å) and 1 new N–H contact at a bonding distance (1.02 Å). So this value isn't comparable with an intact ion's.", "ωB97M-V": 8.35, "PBE0-D3(BJ)": 8.37, "r²SCAN-D4": 8.23, "B2GP-PLYP-D3(BJ)": 8.22, "CCSD(T)": 8.31}, {"member": "e⁻ + tBuNHNH2 → NHtBu⁺ (rearranged) + NH2 + 2 e⁻", "note": "NHtBu⁺ has 1 stretched or broken C–C bond (2.46 Å) and 1 new C–N contact at a bonding distance (1.47 Å). So this value isn't comparable with an intact ion's.", "ωB97M-V": 7.65, "PBE0-D3(BJ)": 7.57, "r²SCAN-D4": 7.41, "B2GP-PLYP-D3(BJ)": 7.52, "CCSD(T)": 7.71}], "agreement": {"margin": 0.05, "all methods": {"on_each_member's_sign": {"agree": 4, "disagree": 0}, "on_each_pair's_order": {"agree": 6, "disagree": 0}}, "PBE0-D3(BJ) against ωB97M-V": {"on_each_member's_sign": {"agree": 4, "disagree": 0}, "on_each_pair's_order": {"agree": 6, "disagree": 0}, "mean_difference": -0.02, "mean_absolute_difference_as_percent_of_the_mean_size": 0.7, "mean_absolute_difference_in_changes_between_members_as_percent_of_their_mean_size": 3.0}, "r²SCAN-D4 against ωB97M-V": {"on_each_member's_sign": {"agree": 4, "disagree": 0}, "on_each_pair's_order": {"agree": 6, "disagree": 0}, "mean_difference": -0.205, "mean_absolute_difference_as_percent_of_the_mean_size": 2.1, "mean_absolute_difference_in_changes_between_members_as_percent_of_their_mean_size": 5.0}, "B2GP-PLYP-D3(BJ) against ωB97M-V": {"on_each_member's_sign": {"agree": 4, "disagree": 0}, "on_each_pair's_order": {"agree": 6, "disagree": 0}, "mean_difference": -0.138, "mean_absolute_difference_as_percent_of_the_mean_size": 1.4, "mean_absolute_difference_in_changes_between_members_as_percent_of_their_mean_size": 1.1}, "CCSD(T) against ωB97M-V": {"on_each_member's_sign": {"agree": 4, "disagree": 0}, "on_each_pair's_order": {"agree": 6, "disagree": 0}, "mean_difference": -0.025, "mean_absolute_difference_as_percent_of_the_mean_size": 0.6, "mean_absolute_difference_in_changes_between_members_as_percent_of_their_mean_size": 2.2}}}, {"quantity": "the threshold at 0 K of dissociative attachment, with the electron on what remains, in eV", "methods_and_checks": ["A threshold is the least energy that an electron has to bring for the parts at rest, with no barrier or resonance calculated, and a negative one means that the step gives out energy. Single points in PySCF, in a triple-zeta basis with diffuse functions (quadruple zeta for CCSD(T)), on ωB97X-D3(BJ) structures, with a shared spin–orbit shift and, unless the value is vertical, zero-point energy. A member may never have been made. Each ion has the lowest form that any start reached. Other isomers weren't searched for, and may lie lower. Thresholds of attachment aren't checked against measurements."], "members": [{"member": "e⁻ + N2H4 → NH2⁻ + NH2", "ωB97M-V": 2.11, "PBE0-D3(BJ)": 2.17, "r²SCAN-D4": 1.91, "B2GP-PLYP-D3(BJ)": 1.98, "CCSD(T)": 1.96}, {"member": "e⁻ + MeNHNH2 → NHMe⁻ + NH2", "ωB97M-V": 2.32, "PBE0-D3(BJ)": 2.35, "r²SCAN-D4": 2.11, "B2GP-PLYP-D3(BJ)": 2.22, "CCSD(T)": 2.22}, {"member": "e⁻ + Me2NNH2 → NMe2⁻ + NH2", "ωB97M-V": 2.13, "PBE0-D3(BJ)": 2.08, "r²SCAN-D4": 1.84, "B2GP-PLYP-D3(BJ)": 2.03, "CCSD(T)": 2.07}, {"member": "e⁻ + tBuNHNH2 → NHtBu⁻ + NH2", "ωB97M-V": 2.0, "PBE0-D3(BJ)": 2.02, "r²SCAN-D4": 1.75, "B2GP-PLYP-D3(BJ)": 1.88, "CCSD(T)": 1.86}], "agreement": {"margin": 0.05, "all methods": {"on_each_member's_sign": {"agree": 4, "disagree": 0}, "on_each_pair's_order": {"agree": 5, "disagree": 1}}, "PBE0-D3(BJ) against ωB97M-V": {"on_each_member's_sign": {"agree": 4, "disagree": 0}, "on_each_pair's_order": {"agree": 5, "disagree": 0, "too_close_to_tell": 1}, "mean_difference": 0.015, "mean_absolute_difference_as_percent_of_the_mean_size": 1.9, "mean_absolute_difference_in_changes_between_members_as_percent_of_their_mean_size": 34.7}, "r²SCAN-D4 against ωB97M-V": {"on_each_member's_sign": {"agree": 4, "disagree": 0}, "on_each_pair's_order": {"agree": 5, "disagree": 0, "too_close_to_tell": 1}, "mean_difference": -0.237, "mean_absolute_difference_as_percent_of_the_mean_size": 11.1, "mean_absolute_difference_in_changes_between_members_as_percent_of_their_mean_size": 31.6}, "B2GP-PLYP-D3(BJ) against ωB97M-V": {"on_each_member's_sign": {"agree": 4, "disagree": 0}, "on_each_pair's_order": {"agree": 5, "disagree": 0, "too_close_to_tell": 1}, "mean_difference": -0.112, "mean_absolute_difference_as_percent_of_the_mean_size": 5.3, "mean_absolute_difference_in_changes_between_members_as_percent_of_their_mean_size": 11.2}, "CCSD(T) against ωB97M-V": {"on_each_member's_sign": {"agree": 4, "disagree": 0}, "on_each_pair's_order": {"agree": 5, "disagree": 0, "too_close_to_tell": 1}, "mean_difference": -0.112, "mean_absolute_difference_as_percent_of_the_mean_size": 5.3, "mean_absolute_difference_in_changes_between_members_as_percent_of_their_mean_size": 31.6}}}, {"quantity": "the threshold at 0 K of dissociative attachment, with the electron on what is lost, in eV", "methods_and_checks": ["A threshold is the least energy that an electron has to bring for the parts at rest, with no barrier or resonance calculated, and a negative one means that the step gives out energy. Single points in PySCF, in a triple-zeta basis with diffuse functions (quadruple zeta for CCSD(T)), on ωB97X-D3(BJ) structures, with a shared spin–orbit shift and, unless the value is vertical, zero-point energy. A member may never have been made. Each ion has the lowest form that any start reached. Other isomers weren't searched for, and may lie lower. Thresholds of attachment aren't checked against measurements."], "members": [{"member": "e⁻ + MeNHNH2 → NHMe + NH2⁻", "ωB97M-V": 2.04, "PBE0-D3(BJ)": 2.08, "r²SCAN-D4": 1.83, "B2GP-PLYP-D3(BJ)": 1.94, "CCSD(T)": 1.93}, {"member": "e⁻ + Me2NNH2 → NMe2 + NH2⁻", "ωB97M-V": 1.92, "PBE0-D3(BJ)": 1.94, "r²SCAN-D4": 1.71, "B2GP-PLYP-D3(BJ)": 1.85, "CCSD(T)": 1.86}, {"member": "e⁻ + tBuNHNH2 → NHtBu + NH2⁻", "ωB97M-V": 2.07, "PBE0-D3(BJ)": 2.09, "r²SCAN-D4": 1.84, "B2GP-PLYP-D3(BJ)": 1.96, "CCSD(T)": 1.95}], "agreement": {"margin": 0.05, "all methods": {"on_each_member's_sign": {"agree": 3, "disagree": 0}, "on_each_pair's_order": {"agree": 2, "disagree": 0, "too_close_to_tell": 1}}, "PBE0-D3(BJ) against ωB97M-V": {"on_each_member's_sign": {"agree": 3, "disagree": 0}, "on_each_pair's_order": {"agree": 2, "disagree": 0, "too_close_to_tell": 1}, "mean_difference": 0.0267, "mean_absolute_difference_as_percent_of_the_mean_size": 1.3, "mean_absolute_difference_in_changes_between_members_as_percent_of_their_mean_size": 13.3}, "r²SCAN-D4 against ωB97M-V": {"on_each_member's_sign": {"agree": 3, "disagree": 0}, "on_each_pair's_order": {"agree": 2, "disagree": 0, "too_close_to_tell": 1}, "mean_difference": -0.217, "mean_absolute_difference_as_percent_of_the_mean_size": 10.8, "mean_absolute_difference_in_changes_between_members_as_percent_of_their_mean_size": 13.3}, "B2GP-PLYP-D3(BJ) against ωB97M-V": {"on_each_member's_sign": {"agree": 3, "disagree": 0}, "on_each_pair's_order": {"agree": 2, "disagree": 0, "too_close_to_tell": 1}, "mean_difference": -0.0933, "mean_absolute_difference_as_percent_of_the_mean_size": 4.6, "mean_absolute_difference_in_changes_between_members_as_percent_of_their_mean_size": 26.7}, "CCSD(T) against ωB97M-V": {"on_each_member's_sign": {"agree": 3, "disagree": 0}, "on_each_pair's_order": {"agree": 2, "disagree": 0, "too_close_to_tell": 1}, "mean_difference": -0.0967, "mean_absolute_difference_as_percent_of_the_mean_size": 4.8, "mean_absolute_difference_in_changes_between_members_as_percent_of_their_mean_size": 40.0}}}]}